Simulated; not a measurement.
{"formula": "Rh2AuZn3", "space_group": "Cmmm", "property": "Mössbauer parameters", "of": {"nucleus": "197Au"}, "method": {"name": "r²SCAN", "program": "dft", "known_error": "Those of linear gold(I) were 11 to 38% too small, and those of square-planar gold(III) up to 1.9 mm/s off, most of all where the measured one is near zero."}, "notes": ["Spin–orbit coupling is left out, which can move the gradients at and beside Au. In our tests it moved some heavy elements' by next to nothing, and Bi's in Bi₂Se₃ by over half."], "caution": "The crystal's structure or ground state is in some doubt; see the notes after the results.", "values": {"sites": {"Au": {"isomer_shift_mm_per_s": null, "quadrupole_splitting_mm_per_s": 2.58, "Vzz_1e21_V_per_m2": 24.0, "asymmetry": 0.27, "Vzz_axis": "along c"}}}, "structure": {"cell": {"a": 4.2, "b": 12.633, "c": 3.153}, "sites": [["Rh", "4i", 0, 0.3384, 0], ["Au", "2a", 0, 0, 0], ["Zn", "2c", 0.5, 0, 0.5], ["Zn", "4j", 0, 0.1761, 0.5]], "relaxed_in": "r²SCAN", "starting_structure": "a guess, made by putting other elements into another crystal's structure, and relaxing or resizing it with learned potentials"}, "ground_state": {"method": "r²SCAN", "program": "dft", "energy_above_hull_meV_per_atom": 0, "magnetic_order": "none"}, "notes_on_the_results": {"notes": ["The parameters are for atoms at rest. Velocities are for the γ ray of 77.3 keV. The splitting has the sign of eQVzz, for the ground level's tabulated quadrupole moment Q of +547 mb (Stone, IAEA, INDC(NDS)-0833, 2021).", "At Au the isomer shift comes out as +2.10 mm/s.", "By Löwdin's projections in the DFT code, Au's d orbitals hold 9.76 electrons, and dxy + dx²−y² − (dxz + dyz)/2 − dz² is −0.03, with z along the axis of Vzz. These counts move charge from anions to cations, so they compare only between sites with like neighbours, and to about 0.03 electron. A positive imbalance makes Vzz more positive, but uneven p orbitals, which aren't counted, often outweigh it.", "The isomer shift is against a source in Pt, from the density at the nucleus by a straight line that is fitted to the measured shifts of 12 sites. It misses those by nearly a fifth of their range, so the shift isn't given as a value.", "The remaining notes are on the crystal's structure and ground state.", "Learned potentials relaxed some other structures of this formula and put them higher, and DFT didn't calculate them, so one may still be lower."]}, "run_times": {"this_property": ["r²SCAN single point with electric field gradients (6 atoms, 4,800 k-points): 34 s on 4 vCPUs (Intel Xeon).", "r²SCAN single point with electric field gradients on a coarser k-mesh as a check (6 atoms, 2,100 k-points): 23 s on 4 vCPUs (Intel Xeon).", "r²SCAN single point (6 atoms, 1,080 k-points): 26 s on 4 vCPUs (AMD EPYC).", "Together these used 5.5 vCPU-minutes."]}}